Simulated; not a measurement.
{"formula": "Sr2Al3Ge", "space_group": "R-3m", "property": "relaxed structure and formation energy", "method": {"name": "r²SCAN", "program": "dft", "known_error": "On alloys and other crystals with few anions or none in our tests, it missed measured formation enthalpies by 0.05 eV per atom and volumes by 1.5% on average. Its competing phases and elements may have used any of our builds. Put on one zero, their energies agreed within 0.13 meV per atom in nine of ten, but about one magnetic run in fifty ended in another state."}, "notes": ["A learned potential took the relaxation's first steps, and DFT finished it. No distortion of lower symmetry was looked for, except any that an order of spins or orbitals brings, so the crystal may be unstable against one.", "The hull is built from a list of measured and predicted phases of these elements, in the same method. Most of those were relaxed by a learned potential and then loosely by DFT, which in a few left the potential's cell as it was.", "The states at the Fermi level are averaged over about 0.1 eV.", "The formation energy is relative to fcc Sr (ferromagnetic in r²SCAN, unlike the real metal; the moments lower that metal by about 8 meV per Sr atom), fcc Al and diamond Ge."], "structure": {"cell": {"a": 5.677, "c": 14.774}, "sites": [["Sr", "6c", 0, 0, 0.3745], ["Al", "9d", 0.5, 0, 0.5], ["Ge", "3a", 0, 0, 0]], "relaxed_in": "r²SCAN", "before_relaxation": {"source": "a calculated one from the Alexandria database", "space_group": "R-3m", "cell": {"a": 5.69, "c": 15.01}, "sites": [["Sr", "6c", 0, 0, 0.375], ["Al", "9d", 0.5, 0, 0.5], ["Ge", "3a", 0, 0, 0]]}}, "values": {"formation_energy_eV_per_atom": -0.351, "energy_above_hull_meV_per_atom": 109, "cohesive_energy_eV_per_atom": 3.39, "band_gap_eV": 0.0, "states_at_fermi_level_per_eV_per_atom": 0.41, "unenhanced_sommerfeld_coefficient_mJ_per_K2_per_mol_of_atoms": 0.97, "density_g_per_cm3": 3.97, "volume_Å3_per_atom": 22.91, "magnetic_order": "none", "dimensions_of_bonding": 3, "is_polar": false, "nearest_neighbours_Å": {"Al–Al": 2.84, "Al–Ge": 2.96, "Sr–Ge": 3.33}, "neighbours": {"Sr": "3 Ge at 3.33 Å, 9 Al (6 at 3.39 and 3 at 3.48 Å) and 4 Sr (3 at 3.50 and 1 at 3.71 Å)", "Al": "4 Al at 2.84 Å, 2 Ge at 2.96 Å and 6 Sr (4 at 3.39 and 2 at 3.48 Å) [icosahedron]", "Ge": "6 Al at 2.96 Å and 6 Sr at 3.33 Å [icosahedron]"}, "lowest_mixture_of_other_formulas": [{"formula": "Sr3Al2Ge2", "space_group": "Immm", "share_of_atoms": 0.583, "formation_energy_eV_per_atom": -0.602, "structure_is_from": "the Materials Project"}, {"formula": "SrAl4", "space_group": "I4/mmm", "share_of_atoms": 0.417, "formation_energy_eV_per_atom": -0.26, "structure_is_from": "the Materials Project"}], "energy_above_that_mixture_meV_per_atom": 109}, "notes_on_the_results": {"notes": ["Another structure of this formula, one from Alexandria in space group Pmm2, lies 80 meV per atom below the crystal. That structure has a formation energy of −0.431 eV per atom and 26.9 Å³ per atom, and is listed with 6 atoms in its primitive cell. On its own mesh of k-points, that structure's gap is zero in r²SCAN.", "No moments survive from a start with parallel spins."]}, "run_times": {"relaxation_and_ground_state": ["The learned potential PET-MAD, first guess at the structure, which DFT may not use (6 atoms): 10 s on 4 vCPUs (Intel Xeon).", "r²SCAN single point, 4 runs (6 atoms): from 7 s (6×6×6 k-mesh, light settings) to 12 s (9×9×9 k-mesh) on 4 vCPUs (Intel Xeon), summing to 37 s.", "r²SCAN relaxation (6 atoms, 320 k-points, 4 steps): 14 s on 4 vCPUs (Intel Xeon).", "r²SCAN relaxation (6 atoms, 9×9×9 k-mesh, 4 steps): 6 s on 16 vCPUs (Intel Xeon).", "r²SCAN single point with band energies (6 atoms, 7×7×7 k-mesh, bands at 189 k-points): 13 s on 4 vCPUs (Intel Xeon).", "Together these used 6.5 vCPU-minutes."]}}